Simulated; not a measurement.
{"material": "LaPt₅ on 6H-SiC(0001)", "family": "contacts to silicon carbide", "design": {"semiconductor": "6H-SiC", "face": "(0001)", "contact": "LaPt5"}, "name": "LaPt₅ on 6H-SiC(0001)", "semiconductor": "6H-SiC", "semiconductor_face": "(0001)", "contact": "LaPt5", "contact_structure": "relaxed from COD 1523073", "contact_space_group": "P6/mmm", "spin": "none, so any magnetic order is left out", "terminating_element": null, "segregated_element": null, "method": "Periodic cells of alternating semiconductor and contact, each with two interfaces and its own orientation of the contact, which takes the strain. The learned potential PET-MAD chose each cell's endings and arrangement. Our DFT code then relaxed all but the semiconductor's middle in r²SCAN (PAW, 480 eV). A barrier joins r²SCAN's Fermi level to the bulk's HSE06 band edges through the electrostatic potential in that middle, with spin–orbit coupling in the valence edge. It is the named face's, and the interface energy is the mean of that face's and the opposite one's. The interface energy is against the bulk semiconductor and the strained contact, whose strain energy is the learned potential's, at the chemical potentials given, which are in the middle of any range that is left free, and against the pure element for any added atoms. That with no reservoir has each cell at the potentials that favour it least, of those that the two crystals allow. A relaxation has settled once its forces are under 0.12 eV/Å and the next step promises under 0.03 eV, or once they are under 0.35 eV/Å and two steps have gained under 0.03 eV.", "check_against_measurements": {"summary": "This method failed its comparison with measurements on such contacts. Against 8 published barriers of cleanly laid or reacted contacts on bare 6H-SiC, it was 0.39 eV off (root mean square), and 0.18 eV too high on average. Seven more, on oxygen-covered 3C-SiC, were 0.71 eV too low. Over all 15, the difference between two contacts was 0.51 eV off, which is worse than the 0.41 eV of predicting none, and had the right sign in only 12 of 23 pairs that differ by 0.2 eV or more. Most compounds, and interface energies, are unchecked. The calculated gaps are 0.11 to 0.14 eV under the measured ones in Hara's thesis (Kyoto University). So these values are this method's, and aren't known to be a real contact's.", "properties": {}}, "notes": ["on this polar face the barrier is rough, as the potential's slope in the semiconductor's middle is followed in a straight line to the face", "every interface is clean and at 0 K; the search lets the outer 3 to 4 Å of each crystal mix, which for a reactive metal can take up most or all of the contact, as that may be only 11 Å thick", "the search is short and can miss the lowest arrangement, and the barriers have no image lowering or band bending", "the k-mesh is shifted to leave out the zone's centre, so states at a band's very edge aren't sampled; a negative barrier means that the Fermi level lies in the band, and its size is rough", "VASP supplied the band edges' small steps from the k-mesh to the true extrema, and the spin–orbit shift", "the search could add or remove outer atoms, so the element that meets the contact needn't be the one that usually ends this face"], "caution": "Some of these results are doubtful; see the notes after them.", "electron_barrier_eV": 1.47, "hole_barrier_eV": 1.44, "hse06_band_gap_eV": 2.91, "interface_energy_J_per_m2": 0.12, "interface_energy_with_no_reservoir_J_per_m2": 1.02, "values_are": "means over the cells", "cells_without_a_result": 0, "barrier_standard_error_eV": 0.27, "barrier_standard_error_is": "from the 0.27 eV by which such a contact's cells usually scatter", "chemical_potentials_against_the_elements_eV": {"Si": -0.36, "C": -0.36, "La": -2.51, "Pt": -0.5}, "cells": [{"contact_face": "(0001)", "contact_strains_percent": [-1.8, -1.8], "area_angstrom2": 24.6, "formula": "C24La4Pt18Si29", "electron_barrier_eV": 1.47, "hole_barrier_eV": 1.44, "interface_energy_J_per_m2": 0.12, "rough_electron_barrier_at_the_opposite_face_eV": 0.7, "k_mesh": [6, 6, 1], "largest_force_eV_per_angstrom": 0.075, "relaxation_settled": true, "thickest_mixed_layer_angstrom": 2.7, "contact_atoms": 22, "contact_atoms_over_3.6_angstrom_from_the_semiconductors": 10, "structure_from_the_learned_potential": {"lattice_angstrom": [[0.0, 5.329, 0.0], [-4.615, -2.664, 0.0], [1.221, 1.609, 39.943]], "species": ["La", "Pt", "Pt", "Si", "Pt", "La", "Pt", "Pt", "Si", "Si", "Si", "C", "C", "C", "Si", "Si", "Si", "C", "C", "C", "Si", "Si", "Si", "C", "C", "C", "Si", "Si", "Si", "C", "C", "C", "Si", "Si", "Si", "C", "C", "C", "Si", "Si", "Si", "C", "C", "C", "Si", "Si", "Si", "C", "C", "C", "Si", "Si", "Si", "C", "C", "C", "Si", "Si", "Si", "Pt", "Pt", "Pt", "Si", "Pt", "Pt", "La", "Pt", "Pt", "Pt", "La", "Pt", "Pt", "Pt", "Pt", "Pt"], "cartesian_positions_angstrom": [[-3.068, 0.91, -16.196], [-0.083, 0.848, -15.53], [-1.533, 3.586, -15.461], [-3.118, 3.495, -13.77], [-4.353, 0.169, -13.616], [-1.514, 0.76, -12.586], [-3.11, 3.526, -11.22], [-4.578, 0.926, -11.072], [-1.564, -0.731, -9.735], [-0.198, 1.684, -9.739], [-2.844, 1.683, -9.73], [-1.546, -0.885, -7.87], [-0.005, 1.77, -7.872], [-3.064, 1.778, -7.87], [-4.613, 2.66, -7.24], [-3.082, -0.001, -7.235], [-1.536, 2.666, -7.226], [-3.08, -0.0, -5.349], [0.0, -0.002, -5.352], [-1.538, 2.666, -5.344], [-0.0, 1.775, -4.713], [-1.539, 4.442, -4.713], [-3.078, 1.776, -4.713], [0.0, 1.776, -2.831], [-1.538, 4.441, -2.831], [-3.077, 1.776, -2.831], [-1.538, 0.888, -2.204], [-3.077, -1.776, -2.204], [0.0, 3.553, -2.204], [-1.538, 0.888, -0.317], [-3.077, -1.776, -0.317], [0.0, 3.553, -0.317], [-3.077, 0.0, 0.314], [0.0, 0.0, 0.314], [-1.538, 2.664, 0.314], [-3.077, 0.0, 2.206], [0.0, 0.0, 2.206], [-1.538, 2.664, 2.206], [-1.538, 0.888, 2.831], [-3.077, -1.776, 2.831], [0.0, 3.553, 2.831], [-1.539, 0.89, 4.718], [-3.077, -1.775, 4.718], [0.0, 3.554, 4.72], [-0.0, 1.777, 5.347], [-1.539, 4.442, 5.347], [-3.076, 1.778, 5.35], [-1.541, 4.442, 7.234], [-4.616, -0.89, 7.233], [-3.074, 1.778, 7.24], [-3.081, -0.003, 7.868], [-1.53, 2.67, 7.869], [-0.005, 5.328, 7.868], [-1.515, 2.681, 9.765], [-3.09, -0.0, 9.762], [-0.01, 5.321, 9.763], [-3.063, 1.787, 10.345], [-1.558, -0.871, 10.448], [-4.612, -0.91, 10.448], [-2.53, 2.096, 12.596], [-4.529, -1.303, 12.789], [-1.862, -0.6, 12.79], [-4.422, 1.008, 13.284], [-3.373, -0.145, 15.175], [-0.289, 5.17, 15.176], [-1.83, 2.515, 15.677], [-4.141, 1.174, 17.528], [-4.118, -1.49, 17.505], [-1.822, -0.141, 17.506], [-1.809, 2.526, 19.734], [-3.343, -0.145, 19.779], [-0.26, -0.129, 19.779], [-4.14, 1.18, 22.044], [-4.117, -1.486, 22.065], [-1.815, -0.133, 22.029]]}, "structure_relaxed_in_r2scan": {"lattice_angstrom": [[0.0, 5.329, 0.0], [-4.615, -2.664, 0.0], [1.248, 1.568, 39.932]], "species": ["La", "Pt", "Pt", "Si", "Pt", "La", "Pt", "Pt", "Si", "Si", "Si", "C", "C", "C", "Si", "Si", "Si", "C", "C", "C", "Si", "Si", "Si", "C", "C", "C", "Si", "Si", "Si", "C", "C", "C", "Si", "Si", "Si", "C", "C", "C", "Si", "Si", "Si", "C", "C", "C", "Si", "Si", "Si", "C", "C", "C", "Si", "Si", "Si", "C", "C", "C", "Si", "Si", "Si", "Pt", "Pt", "Pt", "Si", "Pt", "Pt", "La", "Pt", "Pt", "Pt", "La", "Pt", "Pt", "Pt", "Pt", "Pt"], "cartesian_positions_angstrom": [[-3.118, 0.952, -16.226], [-0.113, 0.891, -15.526], [-1.635, 3.645, -15.5], [-3.155, 3.594, -13.754], [-4.416, 0.304, -13.658], [-1.515, 0.782, -12.638], [-3.101, 3.498, -11.232], [-4.553, 0.923, -11.075], [-1.564, -0.766, -9.743], [-0.176, 1.689, -9.748], [-2.812, 1.674, -9.732], [-1.535, -0.899, -7.864], [0.005, 1.755, -7.868], [-3.05, 1.762, -7.862], [-4.6, 2.647, -7.244], [-3.072, -0.015, -7.236], [-1.525, 2.653, -7.227], [-3.074, -0.008, -5.344], [0.006, -0.008, -5.349], [-1.533, 2.66, -5.339], [0.004, 1.77, -4.715], [-1.534, 4.435, -4.716], [-3.074, 1.77, -4.716], [0.0, 1.776, -2.831], [-1.538, 4.441, -2.831], [-3.077, 1.776, -2.831], [-1.538, 0.888, -2.204], [-3.077, -1.776, -2.204], [0.0, 3.553, -2.204], [-1.538, 0.888, -0.317], [-3.077, -1.776, -0.317], [0.0, 3.553, -0.317], [-3.077, 0.0, 0.314], [0.0, 0.0, 0.314], [-1.538, 2.664, 0.314], [-3.077, 0.0, 2.206], [0.0, 0.0, 2.206], [-1.538, 2.664, 2.206], [-1.538, 0.888, 2.831], [-3.077, -1.776, 2.831], [0.0, 3.553, 2.831], [-1.541, 0.889, 4.715], [-3.079, -1.776, 4.715], [-0.002, 3.553, 4.717], [-0.003, 1.776, 5.348], [-1.542, 4.441, 5.348], [-3.078, 1.777, 5.352], [-1.545, 4.443, 7.232], [-4.62, -0.89, 7.232], [-3.078, 1.78, 7.238], [-3.086, -0.001, 7.871], [-1.534, 2.671, 7.874], [-0.01, 5.328, 7.871], [-1.525, 2.679, 9.775], [-3.098, -0.0, 9.763], [-0.018, 5.322, 9.763], [-3.083, 1.782, 10.34], [-1.564, -0.868, 10.454], [-4.616, -0.91, 10.456], [-2.454, 2.136, 12.545], [-4.465, -1.255, 12.806], [-1.793, -0.566, 12.801], [-4.35, 1.049, 13.248], [-3.377, -0.155, 15.182], [-0.266, 5.167, 15.175], [-1.832, 2.499, 15.624], [-4.167, 1.159, 17.5], [-4.137, -1.502, 17.498], [-1.84, -0.151, 17.482], [-1.815, 2.518, 19.708], [-3.342, -0.137, 19.76], [-0.262, -0.146, 19.759], [-4.171, 1.168, 22.048], [-4.146, -1.5, 22.03], [-1.849, -0.141, 22.007]]}}], "notes_on_the_results": {"notes": ["in its cell the two crystals have mixed, so the interface isn't abrupt: the barrier there is that of the mixed layer found, and not of the contact's own crystal and face, and the interface energy includes the heat of that reaction, as far as this thin cell and short search let it go", "the search could add or remove atoms at the chemical potentials given, as if from a reservoir, and the interface energy includes what that gained; had the two crystals been their only source, with pure elements left over, the same cells would give 1.02 J/m², or less if those elements reacted in turn"]}, "run_times": ["structure search with the learned potential PET-MAD, 2 runs (75 to 157 atoms): 288 to 856 s each on 16 vCPUs (AMD EPYC, Intel Xeon).", "r²SCAN relaxation in our DFT code (75 atoms): 72 s on 16 vCPUs (AMD EPYC).", "r²SCAN single point in our DFT code (75 atoms): 152 s on 16 vCPUs (AMD EPYC)."]}